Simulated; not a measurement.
{"material": "amorphous La₀.₈Mg₀.₂O₁.₀₂N₀.₂₅ on GaN", "family": "amorphous insulators on GaN and silicon carbide", "design": {"channel": "GaN", "host": "La", "guest": "Mg", "share": 0.2, "nitrogen": 0.2}, "what": "one periodic stack of amorphous La₀.₈Mg₀.₂O₁.₀₂N₀.₂₅ and GaN(0001), with two interfaces", "formula": "Ga120La36Mg9H18N134O51", "method": "Quenched from the melt with the learned potential PET-MAD, and partly relaxed in r²SCAN with the channel's inner planes held. The barriers use this stack's line-up, HSE06 edges for the channel, and dielectric-dependent PBE0 edges for the vibrating glass. The channel is two mirrored halves, whose backs are capped with hydrogen and face each other across a gap.", "check_against_measurements": {"summary": "Barriers for holes were compared with 18 photoemission values from three groups, mostly of simple oxides on GaN. A change of insulator within one group's values was 0.63 eV off, against 1.03 eV for predicting no change, but among the metal oxides alone it was hardly better than predicting no change. Barriers for electrons failed the same check (1.6 eV off, no better than no change), and oxynitrides, the interface's own dipole and the other properties are unchecked.", "properties": {"barrier for holes": {"bar": "missed, with an error in a change of 0.63 eV, where 0.5 was allowed and predicting no change gives 1.03", "least_change_taken_as_resolved": "0.65 eV"}}, "failed": {"barrier for electrons": "an error in a change of 1.63 eV, against a bar of 0.50 and 1.60 for predicting no change"}}, "known_limit": "Against 12 measured cases on GaN and SiC, ten of this method's conduction edges were within about 0.8 eV, as often high as low. MgO's was about 3 eV too low, and that of an oxide of Al and Ti 1.5 eV too high. So a change in the barrier for electrons between insulators was no better than predicting none.", "caveats": ["By our own rule, a cell is partly crystallised if its cations' strongest Bragg peak is over half a perfect crystal's. Glassy ones have 0.15 to 0.4 of it, and some lie between.", "The hybrid's gaps of these glasses can miss those of real films by about 2 eV either way. Silica's is 9.9 eV against a measured 8.9 (Afanas'ev and Stesmans, 2000), and MgO's barriers on GaN are 2.3 eV for holes and 0.1 for electrons, against a measured 1.2 and 2.8 (Supardan and colleagues, 2019)."], "against_photoemission": "This very pair wasn't compared. In the check's La₂O₃ on GaN, the barrier for holes is 0.97 eV below one group's measured value. Nitrogen moves the valence edge, and this design may miss by another amount.", "quench_ps": 13.8, "partly_crystallised": false, "strongest_bragg_peak_of_the_cations": 0.313, "barriers_ev": {"electrons": 1.156, "holes": -0.858}, "r2scan_gap_at_one_k_point_ev": 1.149, "largest_force_left_ev_angstrom": 0.224, "structure_from_learned_potential": {"lattice_angstrom": [[9.567, 5.524, 0.0], [-9.567, 5.524, 0.0], [0.0, 0.0, 48.764]], "sites_fractional": [["Ga", 0.0106, 0.513, 0.5776], ["Ga", 0.1935, 0.8431, 0.5735], ["Ga", 0.0149, 0.9925, 0.5765], ["Ga", 0.159, 0.3261, 0.5767], ["Ga", 0.3403, 0.6643, 0.5752], ["Ga", 0.3348, 0.1682, 0.5618], ["Ga", 0.4985, 0.4973, 0.5761], ["Ga", 0.6731, 0.8423, 0.5807], ["Ga", 0.4807, 0.9918, 0.5758], ["Ga", 0.6697, 0.3259, 0.58], ["Ga", 0.8346, 0.6624, 0.5781], ["Ga", 0.8337, 0.1657, 0.5684], ["N", 0.1782, 0.6697, 0.561], ["N", 0.3378, 0.0058, 0.556], ["N", 0.1652, 0.1655, 0.5613], ["N", 0.329, 0.4907, 0.5626], ["N", 0.5062, 0.8369, 0.5632], ["N", 0.5072, 0.3337, 0.5621], ["N", 0.6684, 0.6702, 0.5649], ["N", 0.846, 0.0014, 0.5639], ["N", 0.6602, 0.1575, 0.5634], ["N", 0.8316, 0.4945, 0.5639], ["N", 0.0085, 0.8254, 0.5634], ["N", 0.9993, 0.3374, 0.5622], ["Ga", 0.1679, 0.6663, 0.5218], ["Ga", 0.3335, 0.9973, 0.5179], ["Ga", 0.1622, 0.1666, 0.5206], ["Ga", 0.3329, 0.4992, 0.5225], ["Ga", 0.5012, 0.8336, 0.523], ["Ga", 0.506, 0.3384, 0.5211], ["Ga", 0.6677, 0.6683, 0.5237], ["Ga", 0.8338, 0.9973, 0.5223], ["Ga", 0.6633, 0.1659, 0.5221], ["Ga", 0.8335, 0.4995, 0.5236], ["Ga", 0.0007, 0.831, 0.5228], ["Ga", 0.0016, 0.3365, 0.5218], ["N", 0.0, 0.5, 0.509], ["N", 0.1667, 0.8333, 0.509], ["N", 0.0, 0.0, 0.509], ["N", 0.1667, 0.3333, 0.509], ["N", 0.3333, 0.6667, 0.509], ["N", 0.3333, 0.1667, 0.509], ["N", 0.5, 0.5, 0.509], ["N", 0.6667, 0.8333, 0.509], ["N", 0.5, 0.0, 0.509], ["N", 0.6667, 0.3333, 0.509], ["N", 0.8333, 0.6667, 0.509], ["N", 0.8333, 0.1667, 0.509], ["Ga", 0.0, 0.5, 0.4689], ["Ga", 0.1667, 0.8333, 0.4689], ["Ga", 0.0, 0.0, 0.4689], ["Ga", 0.1667, 0.3333, 0.4689], ["Ga", 0.3333, 0.6667, 0.4689], ["Ga", 0.3333, 0.1667, 0.4689], ["Ga", 0.5, 0.5, 0.4689], ["Ga", 0.6667, 0.8333, 0.4689], ["Ga", 0.5, 0.0, 0.4689], ["Ga", 0.6667, 0.3333, 0.4689], ["Ga", 0.8333, 0.6667, 0.4689], ["Ga", 0.8333, 0.1667, 0.4689], ["N", 0.1667, 0.6667, 0.4557], ["N", 0.3333, 1.0, 0.4557], ["N", 0.1667, 0.1667, 0.4557], ["N", 0.3333, 0.5, 0.4557], ["N", 0.5, 0.8333, 0.4557], ["N", 0.5, 0.3333, 0.4557], ["N", 0.6667, 0.6667, 0.4557], ["N", 0.8333, 1.0, 0.4557], ["N", 0.6667, 0.1667, 0.4557], ["N", 0.8333, 0.5, 0.4557], ["N", 0.0, 0.8333, 0.4557], ["N", 1.0, 0.3333, 0.4557], ["Ga", 0.1667, 0.6667, 0.4156], ["Ga", 0.3333, 1.0, 0.4156], ["Ga", 0.1667, 0.1667, 0.4156], ["Ga", 0.3333, 0.5, 0.4156], ["Ga", 0.5, 0.8333, 0.4156], ["Ga", 0.5, 0.3333, 0.4156], ["Ga", 0.6667, 0.6667, 0.4156], ["Ga", 0.8333, 1.0, 0.4156], ["Ga", 0.6667, 0.1667, 0.4156], ["Ga", 0.8333, 0.5, 0.4156], ["Ga", 0.0, 0.8333, 0.4156], ["Ga", 1.0, 0.3333, 0.4156], ["N", 0.0, 0.5, 0.4025], ["N", 0.1667, 0.8333, 0.4025], ["N", 0.0, 0.0, 0.4025], ["N", 0.1667, 0.3333, 0.4025], ["N", 0.3333, 0.6667, 0.4025], ["N", 0.3333, 0.1667, 0.4025], ["N", 0.5, 0.5, 0.4025], ["N", 0.6667, 0.8333, 0.4025], ["N", 0.5, 0.0, 0.4025], ["N", 0.6667, 0.3333, 0.4025], ["N", 0.8333, 0.6667, 0.4025], ["N", 0.8333, 0.1667, 0.4025], ["Ga", 0.0, 0.5, 0.3623], ["Ga", 0.1667, 0.8333, 0.3623], ["Ga", 0.0, 0.0, 0.3623], ["Ga", 0.1667, 0.3333, 0.3623], ["Ga", 0.3333, 0.6667, 0.3623], ["Ga", 0.3333, 0.1667, 0.3623], ["Ga", 0.5, 0.5, 0.3623], ["Ga", 0.6667, 0.8333, 0.3623], ["Ga", 0.5, 0.0, 0.3623], ["Ga", 0.6667, 0.3333, 0.3623], ["Ga", 0.8333, 0.6667, 0.3623], ["Ga", 0.8333, 0.1667, 0.3623], ["N", 0.1667, 0.6667, 0.3492], ["N", 0.3333, 1.0, 0.3492], ["N", 0.1667, 0.1667, 0.3492], ["N", 0.3333, 0.5, 0.3492], ["N", 0.5, 0.8333, 0.3492], ["N", 0.5, 0.3333, 0.3492], ["N", 0.6667, 0.6667, 0.3492], ["N", 0.8333, 1.0, 0.3492], ["N", 0.6667, 0.1667, 0.3492], ["N", 0.8333, 0.5, 0.3492], ["N", 0.0, 0.8333, 0.3492], ["N", 1.0, 0.3333, 0.3492], ["H", 0.3333, 1.0, 0.3283], ["H", 0.1667, 0.1667, 0.3283], ["H", 0.3333, 0.5, 0.3283], ["H", 0.5, 0.8333, 0.3283], ["H", 0.6667, 0.6667, 0.3283], ["H", 0.6667, 0.1667, 0.3283], ["H", 0.8333, 0.5, 0.3283], ["H", 0.0, 0.8333, 0.3283], ["H", 1.0, 0.3333, 0.3283], ["Ga", 0.0047, 0.5068, 0.9993], ["Ga", 0.1661, 0.8304, 0.0074], ["Ga", 0.001, 0.9925, 0.0002], ["Ga", 0.1602, 0.3267, 0.9967], ["Ga", 0.3341, 0.665, 0.9995], ["Ga", 0.3378, 0.1658, 0.9968], ["Ga", 0.499, 0.5002, 0.0114], ["Ga", 0.6663, 0.8284, 0.9979], ["Ga", 0.5042, 0.9925, 0.9993], ["Ga", 0.6768, 0.3285, 0.9985], ["Ga", 0.8281, 0.6524, 0.9954], ["Ga", 0.8362, 0.1658, 0.0066], ["N", 0.1719, 0.6664, 0.0147], ["N", 0.3374, 0.9989, 0.0122], ["N", 0.1689, 0.1632, 0.0121], ["N", 0.3272, 0.4946, 0.0131], ["N", 0.5016, 0.8268, 0.0132], ["N", 0.506, 0.3323, 0.0125], ["N", 0.6706, 0.6671, 0.0136], ["N", 0.8336, 0.9958, 0.0124], ["N", 0.6659, 0.1607, 0.0138], ["N", 0.8347, 0.4959, 0.0132], ["N", 0.9937, 0.8216, 0.0131], ["N", 0.0004, 0.3366, 0.0132], ["Ga", 0.167, 0.665, 0.0545], ["Ga", 0.3355, 0.0018, 0.0535], ["Ga", 0.1675, 0.1669, 0.0522], ["Ga", 0.329, 0.4993, 0.0541], ["Ga", 0.5004, 0.8324, 0.053], ["Ga", 0.5009, 0.3296, 0.0538], ["Ga", 0.6713, 0.6705, 0.054], ["Ga", 0.8332, 0.9981, 0.0536], ["Ga", 0.6656, 0.1664, 0.054], ["Ga", 0.8335, 0.5, 0.0526], ["Ga", 0.9972, 0.8312, 0.0537], ["Ga", 0.0016, 0.3356, 0.0536], ["N", 0.0, 0.5, 0.0664], ["N", 0.1667, 0.8333, 0.0664], ["N", 0.0, 0.0, 0.0664], ["N", 0.1667, 0.3333, 0.0664], ["N", 0.3333, 0.6667, 0.0664], ["N", 0.3333, 0.1667, 0.0664], ["N", 0.5, 0.5, 0.0664], ["N", 0.6667, 0.8333, 0.0664], ["N", 0.5, 0.0, 0.0664], ["N", 0.6667, 0.3333, 0.0664], ["N", 0.8333, 0.6667, 0.0664], ["N", 0.8333, 0.1667, 0.0664], ["Ga", 0.0, 0.5, 0.1065], ["Ga", 0.1667, 0.8333, 0.1065], ["Ga", 0.0, 0.0, 0.1065], ["Ga", 0.1667, 0.3333, 0.1065], ["Ga", 0.3333, 0.6667, 0.1065], ["Ga", 0.3333, 0.1667, 0.1065], ["Ga", 0.5, 0.5, 0.1065], ["Ga", 0.6667, 0.8333, 0.1065], ["Ga", 0.5, 0.0, 0.1065], ["Ga", 0.6667, 0.3333, 0.1065], ["Ga", 0.8333, 0.6667, 0.1065], ["Ga", 0.8333, 0.1667, 0.1065], ["N", 0.1667, 0.6667, 0.1196], ["N", 0.3333, 1.0, 0.1196], ["N", 0.1667, 0.1667, 0.1196], ["N", 0.3333, 0.5, 0.1196], ["N", 0.5, 0.8333, 0.1196], ["N", 0.5, 0.3333, 0.1196], ["N", 0.6667, 0.6667, 0.1196], ["N", 0.8333, 1.0, 0.1196], ["N", 0.6667, 0.1667, 0.1196], ["N", 0.8333, 0.5, 0.1196], ["N", 0.0, 0.8333, 0.1196], ["N", 1.0, 0.3333, 0.1196], ["Ga", 0.1667, 0.6667, 0.1598], ["Ga", 0.3333, 1.0, 0.1598], ["Ga", 0.1667, 0.1667, 0.1598], ["Ga", 0.3333, 0.5, 0.1598], ["Ga", 0.5, 0.8333, 0.1598], ["Ga", 0.5, 0.3333, 0.1598], ["Ga", 0.6667, 0.6667, 0.1598], ["Ga", 0.8333, 1.0, 0.1598], ["Ga", 0.6667, 0.1667, 0.1598], ["Ga", 0.8333, 0.5, 0.1598], ["Ga", 0.0, 0.8333, 0.1598], ["Ga", 1.0, 0.3333, 0.1598], ["N", 0.0, 0.5, 0.1729], ["N", 0.1667, 0.8333, 0.1729], ["N", 0.0, 0.0, 0.1729], ["N", 0.1667, 0.3333, 0.1729], ["N", 0.3333, 0.6667, 0.1729], ["N", 0.3333, 0.1667, 0.1729], ["N", 0.5, 0.5, 0.1729], ["N", 0.6667, 0.8333, 0.1729], ["N", 0.5, 0.0, 0.1729], ["N", 0.6667, 0.3333, 0.1729], ["N", 0.8333, 0.6667, 0.1729], ["N", 0.8333, 0.1667, 0.1729], ["Ga", 0.0, 0.5, 0.213], ["Ga", 0.1667, 0.8333, 0.213], ["Ga", 0.0, 0.0, 0.213], ["Ga", 0.1667, 0.3333, 0.213], ["Ga", 0.3333, 0.6667, 0.213], ["Ga", 0.3333, 0.1667, 0.213], ["Ga", 0.5, 0.5, 0.213], ["Ga", 0.6667, 0.8333, 0.213], ["Ga", 0.5, 0.0, 0.213], ["Ga", 0.6667, 0.3333, 0.213], ["Ga", 0.8333, 0.6667, 0.213], ["Ga", 0.8333, 0.1667, 0.213], ["N", 0.1667, 0.6667, 0.2262], ["N", 0.3333, 1.0, 0.2262], ["N", 0.1667, 0.1667, 0.2262], ["N", 0.3333, 0.5, 0.2262], ["N", 0.5, 0.8333, 0.2262], ["N", 0.5, 0.3333, 0.2262], ["N", 0.6667, 0.6667, 0.2262], ["N", 0.8333, 1.0, 0.2262], ["N", 0.6667, 0.1667, 0.2262], ["N", 0.8333, 0.5, 0.2262], ["N", 0.0, 0.8333, 0.2262], ["N", 1.0, 0.3333, 0.2262], ["H", 0.3333, 1.0, 0.2471], ["H", 0.1667, 0.1667, 0.2471], ["H", 0.3333, 0.5, 0.2471], ["H", 0.5, 0.8333, 0.2471], ["H", 0.6667, 0.6667, 0.2471], ["H", 0.6667, 0.1667, 0.2471], ["H", 0.8333, 0.5, 0.2471], ["H", 0.0, 0.8333, 0.2471], ["H", 1.0, 0.3333, 0.2471], ["O", 0.0192, 0.3005, 0.7418], ["N", 0.1202, 0.9348, 0.8426], ["La", 0.8614, 0.1973, 0.8149], ["La", 0.1917, 0.4951, 0.6399], ["O", 0.7675, 0.0007, 0.8451], ["La", 0.0945, 0.5107, 0.7664], ["O", 0.9967, 0.9621, 0.9635], ["La", 0.3726, 0.6201, 0.705], ["O", 0.3432, 0.5799, 0.7664], ["O", 0.1408, 0.4606, 0.6905], ["Mg", 0.4435, 0.3962, 0.6837], ["La", 0.9265, 0.0639, 0.6344], ["O", 0.3721, 0.2007, 0.6716], ["O", 0.8333, 0.6537, 0.6164], ["O", 0.8575, 0.3202, 0.8882], ["O", 0.6836, 0.3103, 0.9609], ["O", 0.7918, 0.1829, 0.7001], ["N", 0.6489, 0.2963, 0.6191], ["O", 0.4065, 0.5326, 0.6654], ["La", 0.1027, 0.4863, 0.8673], ["O", 0.0351, 0.2433, 0.8542], ["N", 0.3722, 0.1872, 0.9589], ["O", 0.3051, 0.8788, 0.9234], ["O", 0.6638, 0.7218, 0.882], ["O", 0.5332, 0.9829, 0.9629], ["La", 0.7434, 0.2098, 0.7466], ["O", 0.6155, 0.9788, 0.8977], ["La", 0.7508, 0.9354, 0.7081], ["La", 0.868, 0.1019, 0.8869], ["La", 0.1735, 0.9252, 0.8883], ["O", 0.9764, 0.068, 0.8021], ["O", 0.0286, 0.5754, 0.9643], ["N", 0.0426, 0.5625, 0.6146], ["La", 0.1284, 0.1954, 0.7692], ["O", 0.6553, 0.7389, 0.7417], ["O", 0.4451, 0.451, 0.7218], ["O", 0.7782, 0.7805, 0.6825], ["La", 0.3915, 0.94, 0.7024], ["La", 0.5533, 0.817, 0.8536], ["Mg", 0.1846, 0.7015, 0.941], ["O", 0.9839, 0.9829, 0.7436], ["Mg", 0.4731, 0.3056, 0.7431], ["La", 0.1597, 0.0875, 0.7011], ["O", 0.719, 0.0304, 0.7816], ["La", 0.7391, 0.5937, 0.7146], ["La", 0.8431, 0.8066, 0.931], ["O", 0.0545, 0.9845, 0.6139], ["N", 0.6491, 0.3369, 0.724], ["La", 0.4969, 0.1127, 0.9317], ["La", 0.7243, 0.4602, 0.8014], ["La", 0.1227, 0.8565, 0.7529], ["La", 0.5451, 0.4405, 0.9516], ["La", 0.4499, 0.8356, 0.7722], ["Mg", 0.5028, 0.5649, 0.756], ["La", 0.8706, 0.4762, 0.929], ["La", 0.1062, 0.7872, 0.6328], ["La", 0.47, 0.8597, 0.6364], ["O", 0.9506, 0.6381, 0.7384], ["La", 0.6807, 0.2937, 0.678], ["N", 0.6988, 0.8852, 0.6187], ["La", 0.4177, 0.2331, 0.6248], ["O", 0.4786, 0.4527, 0.6128], ["O", 0.2711, 0.226, 0.814], ["N", 0.1257, 0.3162, 0.9597], ["Mg", 0.0912, 0.1105, 0.836], ["O", 0.119, 0.3793, 0.7989], ["O", 0.8839, 0.4906, 0.668], ["N", 0.3288, 0.9248, 0.6067], ["N", 0.016, 0.0062, 0.9022], ["Mg", 0.9946, 0.2783, 0.7016], ["O", 0.5385, 0.8532, 0.6847], ["La", 0.6417, 0.6519, 0.6418], ["O", 0.373, 0.6577, 0.6122], ["O", 0.5524, 0.9904, 0.7362], ["Mg", 0.235, 0.4894, 0.9391], ["O", 0.6317, 0.2231, 0.8226], ["O", 0.6337, 0.4813, 0.6726], ["O", 0.559, 0.737, 0.8078], ["O", 0.1391, 0.5523, 0.9131], ["O", 0.6595, 0.4812, 0.8489], ["O", 0.106, 0.2803, 0.6131], ["O", 0.5257, 0.4315, 0.7776], ["Mg", 0.8401, 0.4825, 0.6281], ["O", 0.8638, 0.3784, 0.7837], ["La", 0.8588, 0.704, 0.8588], ["La", 0.5041, 0.8047, 0.9311], ["N", 0.2528, 0.7463, 0.6625], ["O", 0.2879, 0.1301, 0.743], ["O", 0.0073, 0.6057, 0.8445], ["O", 0.1402, 0.8841, 0.6989], ["O", 0.9896, 0.1193, 0.6806], ["La", 0.3488, 0.0729, 0.8222], ["La", 0.1571, 0.1521, 0.9394], ["La", 0.3568, 0.4783, 0.8119], ["O", 0.94, 0.6912, 0.9021], ["O", 0.6656, 0.8108, 0.9605], ["O", 0.599, 0.3742, 0.9102], ["N", 0.3601, 0.5691, 0.8555], ["N", 0.782, 0.6101, 0.9583], ["La", 0.4867, 0.4904, 0.8815], ["O", 0.3193, 0.6641, 0.962], ["Mg", 0.0832, 0.7658, 0.8185], ["O", 0.4054, 0.106, 0.8719], ["La", 0.6427, 0.2707, 0.8686], ["La", 0.0679, 0.6299, 0.6967], ["La", 0.7886, 0.8604, 0.7859], ["N", 0.2699, 0.7515, 0.7306], ["N", 0.2545, 0.8501, 0.7924], ["O", 0.4185, 0.5204, 0.9246], ["O", 0.8792, 0.7101, 0.8051]]}, "structure_after_r2scan": {"lattice_angstrom": [[9.567, 5.524, 0.0], [-9.567, 5.524, 0.0], [0.0, 0.0, 48.764]], "sites_fractional": [["Ga", 0.008, 0.5166, 0.5782], ["Ga", 0.1911, 0.8453, 0.5744], ["Ga", 0.0112, 0.996, 0.5769], ["Ga", 0.1577, 0.3312, 0.5771], ["Ga", 0.3375, 0.6663, 0.576], ["Ga", 0.3333, 0.1682, 0.5634], ["Ga", 0.4966, 0.5001, 0.5762], ["Ga", 0.6704, 0.8465, 0.5806], ["Ga", 0.4791, 0.9948, 0.5763], ["Ga", 0.6676, 0.3291, 0.5804], ["Ga", 0.832, 0.6661, 0.5783], ["Ga", 0.832, 0.1682, 0.569], ["N", 0.1768, 0.673, 0.5613], ["N", 0.3358, 0.0067, 0.556], ["N", 0.165, 0.1688, 0.5618], ["N", 0.3278, 0.4941, 0.5626], ["N", 0.5025, 0.8387, 0.5632], ["N", 0.5046, 0.3354, 0.5623], ["N", 0.666, 0.6727, 0.5646], ["N", 0.844, 0.004, 0.5633], ["N", 0.6589, 0.1606, 0.5636], ["N", 0.8295, 0.4982, 0.5638], ["N", 0.0072, 0.8293, 0.5637], ["N", 0.9974, 0.3403, 0.5622], ["Ga", 0.1681, 0.6669, 0.5223], ["Ga", 0.3334, 0.9978, 0.5182], ["Ga", 0.1626, 0.1671, 0.5212], ["Ga", 0.3325, 0.4997, 0.5228], ["Ga", 0.5006, 0.8337, 0.5233], ["Ga", 0.5052, 0.3379, 0.5217], ["Ga", 0.6675, 0.6687, 0.524], ["Ga", 0.8337, 0.998, 0.5225], ["Ga", 0.663, 0.166, 0.5226], ["Ga", 0.8332, 0.5001, 0.5239], ["Ga", 0.0007, 0.8313, 0.5232], ["Ga", 0.0013, 0.3369, 0.5221], ["N", 0.0, 0.5, 0.509], ["N", 0.1667, 0.8333, 0.509], ["N", 0.0, 0.0, 0.509], ["N", 0.1667, 0.3333, 0.509], ["N", 0.3333, 0.6667, 0.509], ["N", 0.3333, 0.1667, 0.509], ["N", 0.5, 0.5, 0.509], ["N", 0.6667, 0.8333, 0.509], ["N", 0.5, 0.0, 0.509], ["N", 0.6667, 0.3333, 0.509], ["N", 0.8333, 0.6667, 0.509], ["N", 0.8333, 0.1667, 0.509], ["Ga", 0.0, 0.5, 0.4689], ["Ga", 0.1667, 0.8333, 0.4689], ["Ga", 0.0, 0.0, 0.4689], ["Ga", 0.1667, 0.3333, 0.4689], ["Ga", 0.3333, 0.6667, 0.4689], ["Ga", 0.3333, 0.1667, 0.4689], ["Ga", 0.5, 0.5, 0.4689], ["Ga", 0.6667, 0.8333, 0.4689], ["Ga", 0.5, 0.0, 0.4689], ["Ga", 0.6667, 0.3333, 0.4689], ["Ga", 0.8333, 0.6667, 0.4689], ["Ga", 0.8333, 0.1667, 0.4689], ["N", 0.1667, 0.6667, 0.4557], ["N", 0.3333, 1.0, 0.4557], ["N", 0.1667, 0.1667, 0.4557], ["N", 0.3333, 0.5, 0.4557], ["N", 0.5, 0.8333, 0.4557], ["N", 0.5, 0.3333, 0.4557], ["N", 0.6667, 0.6667, 0.4557], ["N", 0.8333, 1.0, 0.4557], ["N", 0.6667, 0.1667, 0.4557], ["N", 0.8333, 0.5, 0.4557], ["N", 0.0, 0.8333, 0.4557], ["N", 1.0, 0.3333, 0.4557], ["Ga", 0.1667, 0.6667, 0.4156], ["Ga", 0.3333, 1.0, 0.4156], ["Ga", 0.1667, 0.1667, 0.4156], ["Ga", 0.3333, 0.5, 0.4156], ["Ga", 0.5, 0.8333, 0.4156], ["Ga", 0.5, 0.3333, 0.4156], ["Ga", 0.6667, 0.6667, 0.4156], ["Ga", 0.8333, 1.0, 0.4156], ["Ga", 0.6667, 0.1667, 0.4156], ["Ga", 0.8333, 0.5, 0.4156], ["Ga", 0.0, 0.8333, 0.4156], ["Ga", 1.0, 0.3333, 0.4156], ["N", 0.0, 0.5, 0.4025], ["N", 0.1667, 0.8333, 0.4025], ["N", 0.0, 0.0, 0.4025], ["N", 0.1667, 0.3333, 0.4025], ["N", 0.3333, 0.6667, 0.4025], ["N", 0.3333, 0.1667, 0.4025], ["N", 0.5, 0.5, 0.4025], ["N", 0.6667, 0.8333, 0.4025], ["N", 0.5, 0.0, 0.4025], ["N", 0.6667, 0.3333, 0.4025], ["N", 0.8333, 0.6667, 0.4025], ["N", 0.8333, 0.1667, 0.4025], ["Ga", 0.0, 0.5, 0.3623], ["Ga", 0.1667, 0.8333, 0.3623], ["Ga", 0.0, 0.0, 0.3623], ["Ga", 0.1667, 0.3333, 0.3623], ["Ga", 0.3333, 0.6667, 0.3623], ["Ga", 0.3333, 0.1667, 0.3623], ["Ga", 0.5, 0.5, 0.3623], ["Ga", 0.6667, 0.8333, 0.3623], ["Ga", 0.5, 0.0, 0.3623], ["Ga", 0.6667, 0.3333, 0.3623], ["Ga", 0.8333, 0.6667, 0.3623], ["Ga", 0.8333, 0.1667, 0.3623], ["N", 0.1667, 0.6667, 0.3492], ["N", 0.3333, 1.0, 0.3492], ["N", 0.1667, 0.1667, 0.3492], ["N", 0.3333, 0.5, 0.3492], ["N", 0.5, 0.8333, 0.3492], ["N", 0.5, 0.3333, 0.3492], ["N", 0.6667, 0.6667, 0.3492], ["N", 0.8333, 1.0, 0.3492], ["N", 0.6667, 0.1667, 0.3492], ["N", 0.8333, 0.5, 0.3492], ["N", 0.0, 0.8333, 0.3492], ["N", 1.0, 0.3333, 0.3492], ["H", 0.3333, 1.0, 0.3283], ["H", 0.1667, 0.1667, 0.3283], ["H", 0.3333, 0.5, 0.3283], ["H", 0.5, 0.8333, 0.3283], ["H", 0.6667, 0.6667, 0.3283], ["H", 0.6667, 0.1667, 0.3283], ["H", 0.8333, 0.5, 0.3283], ["H", 0.0, 0.8333, 0.3283], ["H", 1.0, 0.3333, 0.3283], ["Ga", 0.0046, 0.514, 0.9996], ["Ga", 0.1607, 0.8263, 0.0048], ["Ga", 0.0017, 0.9965, 0.9997], ["Ga", 0.1533, 0.329, 0.9977], ["Ga", 0.3335, 0.669, 0.999], ["Ga", 0.3338, 0.1682, 0.9958], ["Ga", 0.4995, 0.502, 0.0115], ["Ga", 0.6634, 0.831, 0.998], ["Ga", 0.503, 0.9971, 0.9982], ["Ga", 0.6737, 0.3321, 0.998], ["Ga", 0.8278, 0.6567, 0.9952], ["Ga", 0.84, 0.1726, 0.0037], ["N", 0.1733, 0.6685, 0.0153], ["N", 0.3329, 0.9987, 0.0112], ["N", 0.1671, 0.1672, 0.0124], ["N", 0.3278, 0.4979, 0.0125], ["N", 0.4999, 0.8315, 0.0129], ["N", 0.5037, 0.3333, 0.0128], ["N", 0.6686, 0.6705, 0.0139], ["N", 0.8332, 0.9999, 0.0119], ["N", 0.6673, 0.1642, 0.0128], ["N", 0.832, 0.4984, 0.0132], ["N", 0.9933, 0.8253, 0.013], ["N", 0.998, 0.3429, 0.0145], ["Ga", 0.1672, 0.6659, 0.0544], ["Ga", 0.3343, 0.0008, 0.0524], ["Ga", 0.1674, 0.1671, 0.0521], ["Ga", 0.3285, 0.4997, 0.0536], ["Ga", 0.5, 0.8331, 0.0525], ["Ga", 0.5006, 0.3293, 0.0534], ["Ga", 0.6714, 0.6711, 0.0538], ["Ga", 0.8332, 0.9994, 0.0528], ["Ga", 0.6663, 0.1666, 0.053], ["Ga", 0.8331, 0.5001, 0.0524], ["Ga", 0.9977, 0.8316, 0.0531], ["Ga", 0.0002, 0.3356, 0.0538], ["N", 0.0, 0.5, 0.0664], ["N", 0.1667, 0.8333, 0.0664], ["N", 0.0, 0.0, 0.0664], ["N", 0.1667, 0.3333, 0.0664], ["N", 0.3333, 0.6667, 0.0664], ["N", 0.3333, 0.1667, 0.0664], ["N", 0.5, 0.5, 0.0664], ["N", 0.6667, 0.8333, 0.0664], ["N", 0.5, 0.0, 0.0664], ["N", 0.6667, 0.3333, 0.0664], ["N", 0.8333, 0.6667, 0.0664], ["N", 0.8333, 0.1667, 0.0664], ["Ga", 0.0, 0.5, 0.1065], ["Ga", 0.1667, 0.8333, 0.1065], ["Ga", 0.0, 0.0, 0.1065], ["Ga", 0.1667, 0.3333, 0.1065], ["Ga", 0.3333, 0.6667, 0.1065], ["Ga", 0.3333, 0.1667, 0.1065], ["Ga", 0.5, 0.5, 0.1065], ["Ga", 0.6667, 0.8333, 0.1065], ["Ga", 0.5, 0.0, 0.1065], ["Ga", 0.6667, 0.3333, 0.1065], ["Ga", 0.8333, 0.6667, 0.1065], ["Ga", 0.8333, 0.1667, 0.1065], ["N", 0.1667, 0.6667, 0.1196], ["N", 0.3333, 1.0, 0.1196], ["N", 0.1667, 0.1667, 0.1196], ["N", 0.3333, 0.5, 0.1196], ["N", 0.5, 0.8333, 0.1196], ["N", 0.5, 0.3333, 0.1196], ["N", 0.6667, 0.6667, 0.1196], ["N", 0.8333, 1.0, 0.1196], ["N", 0.6667, 0.1667, 0.1196], ["N", 0.8333, 0.5, 0.1196], ["N", 0.0, 0.8333, 0.1196], ["N", 1.0, 0.3333, 0.1196], ["Ga", 0.1667, 0.6667, 0.1598], ["Ga", 0.3333, 1.0, 0.1598], ["Ga", 0.1667, 0.1667, 0.1598], ["Ga", 0.3333, 0.5, 0.1598], ["Ga", 0.5, 0.8333, 0.1598], ["Ga", 0.5, 0.3333, 0.1598], ["Ga", 0.6667, 0.6667, 0.1598], ["Ga", 0.8333, 1.0, 0.1598], ["Ga", 0.6667, 0.1667, 0.1598], ["Ga", 0.8333, 0.5, 0.1598], ["Ga", 0.0, 0.8333, 0.1598], ["Ga", 1.0, 0.3333, 0.1598], ["N", 0.0, 0.5, 0.1729], ["N", 0.1667, 0.8333, 0.1729], ["N", 0.0, 0.0, 0.1729], ["N", 0.1667, 0.3333, 0.1729], ["N", 0.3333, 0.6667, 0.1729], ["N", 0.3333, 0.1667, 0.1729], ["N", 0.5, 0.5, 0.1729], ["N", 0.6667, 0.8333, 0.1729], ["N", 0.5, 0.0, 0.1729], ["N", 0.6667, 0.3333, 0.1729], ["N", 0.8333, 0.6667, 0.1729], ["N", 0.8333, 0.1667, 0.1729], ["Ga", 0.0, 0.5, 0.213], ["Ga", 0.1667, 0.8333, 0.213], ["Ga", 0.0, 0.0, 0.213], ["Ga", 0.1667, 0.3333, 0.213], ["Ga", 0.3333, 0.6667, 0.213], ["Ga", 0.3333, 0.1667, 0.213], ["Ga", 0.5, 0.5, 0.213], ["Ga", 0.6667, 0.8333, 0.213], ["Ga", 0.5, 0.0, 0.213], ["Ga", 0.6667, 0.3333, 0.213], ["Ga", 0.8333, 0.6667, 0.213], ["Ga", 0.8333, 0.1667, 0.213], ["N", 0.1667, 0.6667, 0.2262], ["N", 0.3333, 1.0, 0.2262], ["N", 0.1667, 0.1667, 0.2262], ["N", 0.3333, 0.5, 0.2262], ["N", 0.5, 0.8333, 0.2262], ["N", 0.5, 0.3333, 0.2262], ["N", 0.6667, 0.6667, 0.2262], ["N", 0.8333, 1.0, 0.2262], ["N", 0.6667, 0.1667, 0.2262], ["N", 0.8333, 0.5, 0.2262], ["N", 0.0, 0.8333, 0.2262], ["N", 1.0, 0.3333, 0.2262], ["H", 0.3333, 1.0, 0.2471], ["H", 0.1667, 0.1667, 0.2471], ["H", 0.3333, 0.5, 0.2471], ["H", 0.5, 0.8333, 0.2471], ["H", 0.6667, 0.6667, 0.2471], ["H", 0.6667, 0.1667, 0.2471], ["H", 0.8333, 0.5, 0.2471], ["H", 0.0, 0.8333, 0.2471], ["H", 1.0, 0.3333, 0.2471], ["O", 0.9874, 0.305, 0.7433], ["N", 0.1013, 0.9518, 0.8455], ["La", 0.8519, 0.2377, 0.813], ["La", 0.1771, 0.507, 0.6424], ["O", 0.7668, 0.9367, 0.8466], ["La", 0.0753, 0.5273, 0.7633], ["O", 0.0056, 0.9756, 0.9631], ["La", 0.3648, 0.648, 0.7052], ["O", 0.3222, 0.601, 0.7631], ["O", 0.1305, 0.4888, 0.697], ["Mg", 0.4301, 0.411, 0.6846], ["La", 0.9203, 0.0784, 0.6342], ["O", 0.3617, 0.2151, 0.6728], ["O", 0.8234, 0.6609, 0.6164], ["O", 0.837, 0.3352, 0.8906], ["O", 0.6774, 0.3205, 0.9606], ["O", 0.7768, 0.2, 0.701], ["N", 0.6467, 0.304, 0.6193], ["O", 0.3945, 0.5498, 0.6667], ["La", 0.0758, 0.5032, 0.8683], ["O", 0.9986, 0.254, 0.8525], ["N", 0.3611, 0.1981, 0.9582], ["O", 0.3017, 0.8907, 0.922], ["O", 0.6145, 0.7261, 0.8919], ["O", 0.5275, 0.9941, 0.9615], ["La", 0.7223, 0.2264, 0.7474], ["O", 0.5973, 0.9953, 0.8955], ["La", 0.7361, 0.9548, 0.7107], ["La", 0.8456, 0.109, 0.8857], ["La", 0.1573, 0.9502, 0.8903], ["O", 0.9564, 0.0936, 0.8004], ["O", 0.0309, 0.6189, 0.9678], ["N", 0.0343, 0.569, 0.6147], ["La", 0.1099, 0.2114, 0.7673], ["O", 0.6459, 0.7594, 0.7441], ["O", 0.4388, 0.4756, 0.7225], ["O", 0.7488, 0.7895, 0.6843], ["La", 0.389, 0.9769, 0.7047], ["La", 0.5273, 0.8257, 0.8537], ["Mg", 0.1808, 0.721, 0.9414], ["O", 0.9713, 0.0096, 0.7397], ["Mg", 0.4531, 0.3225, 0.7437], ["La", 0.1336, 0.0866, 0.6996], ["O", 0.6839, 0.0497, 0.7878], ["La", 0.7189, 0.6117, 0.716], ["La", 0.8339, 0.8222, 0.9325], ["O", 0.046, 0.994, 0.6142], ["N", 0.6235, 0.3394, 0.7243], ["La", 0.4911, 0.1256, 0.9305], ["La", 0.7111, 0.4899, 0.803], ["La", 0.1057, 0.8766, 0.7569], ["La", 0.5326, 0.4515, 0.9511], ["La", 0.426, 0.8549, 0.7738], ["Mg", 0.4872, 0.5871, 0.7572], ["La", 0.8634, 0.4991, 0.93], ["La", 0.1022, 0.8029, 0.6345], ["La", 0.4614, 0.8655, 0.6375], ["O", 0.9325, 0.6613, 0.7388], ["La", 0.6701, 0.3088, 0.6783], ["N", 0.694, 0.8965, 0.6181], ["La", 0.4142, 0.2424, 0.6265], ["O", 0.4743, 0.4587, 0.6128], ["O", 0.2471, 0.2422, 0.8154], ["N", 0.0865, 0.3131, 0.9622], ["Mg", 0.06, 0.1198, 0.8352], ["O", 0.1011, 0.4037, 0.7978], ["O", 0.8776, 0.502, 0.6683], ["N", 0.3272, 0.9366, 0.607], ["N", 0.9918, 0.0273, 0.9032], ["Mg", 0.9802, 0.2985, 0.7025], ["O", 0.5275, 0.8856, 0.685], ["La", 0.6328, 0.6622, 0.6421], ["O", 0.3625, 0.6598, 0.613], ["O", 0.5486, 0.9969, 0.7367], ["Mg", 0.202, 0.4888, 0.9408], ["O", 0.6253, 0.2587, 0.8244], ["O", 0.6209, 0.4936, 0.6727], ["O", 0.5235, 0.7453, 0.8074], ["O", 0.1136, 0.5621, 0.9155], ["O", 0.6356, 0.518, 0.8495], ["O", 0.1001, 0.291, 0.6132], ["O", 0.5062, 0.4493, 0.7784], ["Mg", 0.8346, 0.4931, 0.6286], ["O", 0.8468, 0.4047, 0.783], ["La", 0.8283, 0.7512, 0.8598], ["La", 0.4946, 0.8152, 0.9288], ["N", 0.2439, 0.7429, 0.662], ["O", 0.2719, 0.1412, 0.742], ["O", 0.9766, 0.6015, 0.8429], ["O", 0.1111, 0.8915, 0.6842], ["O", 0.9901, 0.1554, 0.6792], ["La", 0.3318, 0.0968, 0.8251], ["La", 0.1498, 0.1787, 0.9381], ["La", 0.331, 0.4944, 0.8122], ["O", 0.9276, 0.7175, 0.9018], ["O", 0.6455, 0.8108, 0.9607], ["O", 0.5976, 0.4052, 0.9111], ["N", 0.3358, 0.5889, 0.8566], ["N", 0.7717, 0.621, 0.9591], ["La", 0.4507, 0.4943, 0.8822], ["O", 0.3113, 0.6691, 0.9614], ["Mg", 0.0609, 0.779, 0.8215], ["O", 0.3926, 0.1415, 0.8742], ["La", 0.6372, 0.3131, 0.8694], ["La", 0.055, 0.6583, 0.6973], ["La", 0.7604, 0.8801, 0.791], ["N", 0.2483, 0.7988, 0.7324], ["N", 0.2344, 0.8731, 0.7952], ["O", 0.3531, 0.4641, 0.9251], ["O", 0.8616, 0.7388, 0.8076]]}, "definitions": "The barrier for holes is the channel's valence edge less the insulator's, and that for electrons is the insulator's conduction edge less the channel's. By our own rule, the glass's valence edge passes over one filled level for every 20 anions, which in oxides usually puts it 0.2 to 0.7 eV under the highest, and with nitrogen can put it further. Its conduction edge passes over up to as many empty levels that are spread over fewer than ten atoms.", "run_times": ["r²SCAN and HSE06 on the channel's crystal (4 atoms): 11 s on 16 vCPUs (Intel Xeon).", "melt, quench and vibrations of the glass with PET-MAD, 6 runs (91 atoms): 867 to 961 s each on 4 vCPUs (Intel Xeon).", "r²SCAN relaxation of the glass in the DFT code, 6 runs (91 atoms): 264 to 582 s each on 16 vCPUs (Intel Xeon).", "levels of the glass in the DFT code, once with HSE06 and twice with dielectric-dependent PBE0, 6 runs (91 atoms): 442 to 531 s each on 16 vCPUs (Intel Xeon).", "melt and quench of the insulator on the channel with PET-MAD, 10 runs (278 atoms): 821 to 1,419 s each on 16 vCPUs (AMD EPYC, Intel Xeon).", "r²SCAN relaxation of the stack in the DFT code, 10 runs (368 atoms): 492 to 2,160 s each on 16 vCPUs (Intel Xeon)."]}